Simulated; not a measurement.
{"formula": "Sc5Mg2Cu2Ag", "space_group": "P4/mbm", "property": "orbital make-up of the electronic states", "method": {"name": "r²SCAN, with Löwdin's projections of the states", "program": "our DFT code", "known_error": "In our tests on 61 crystals, our DFT code and VASP agreed within 0.05 eV on a centre and 1 point on a share nine times in ten, but another choice of orbitals often changes a share by 10 to 60% of itself, and typically moves a centre by 0.1 eV, or by 0.3 for an early metal's d and 0.7 for a metal's p."}, "notes": ["Our DFT code projects the states on free atoms' orbitals, made orthogonal by Löwdin's method, and our own script averages over energy, so counts and shares are approximate.", "A shell's centre is the mean energy of the middle 80% of its filled states, over all its element's atoms, and its marks are the means around their 10% and 90% points. Its count includes its share of the bonds, so a formally empty shell has one too.", "Energies are from the Fermi level, and states are counted down to −12 eV, or −17 for Sc 3d. A shell may have gaps between its marks, so its centre is a mean and needn't be a level. Weight in a distant band can pull a mark far out, and the centre too.", "Densities of states are of both spins, and are converged to about 5%, except beside narrow peaks and in dips. Those at the Fermi level are averaged over about 0.1 eV, so beside a steep edge they take in its tail.", "The rest of the states lies in shells that aren't named, such as most elements' outer s, or in no orbital, as between the atoms. Most metals' empty p shells aren't projected on, so their neighbours' counts and shares take in part of that weight.", "The d shell of Sc is wide enough to take in part of the neighbours' states, so its weight in the filled states and at the Fermi level can be too high."], "structure": {"cell": {"a": 11.122, "c": 3.391}, "sites": [["Sc", "2c", 0, 0.5, 0.5], ["Sc", "8j", 0.0649, 0.2028, 0.5], ["Mg", "4g", 0.1761, 0.6761, 0], ["Cu", "4g", 0.3712, 0.8712, 0], ["Ag", "2a", 0, 0, 0]], "relaxed_in": "r²SCAN", "starting_structure": "a calculated one from the Alexandria database"}, "values": {"filled_shells": {"Sc 3d": {"electrons_per_atom": 2.0, "centre_eV": -1.46, "lower_mark_eV": -4.1, "upper_mark_eV": -0.2}, "Cu 3d": {"electrons_per_atom": 9.6, "centre_eV": -3.83, "lower_mark_eV": -4.1, "upper_mark_eV": -3.5}, "Ag 4d": {"electrons_per_atom": 9.7, "centre_eV": -5.55, "lower_mark_eV": -5.9, "upper_mark_eV": -5.2}}, "states_at_the_fermi_level_per_eV_per_atom": 0.92, "mean_states_per_eV_per_atom_in_ranges_from_the_fermi_level": {"−1.5 to 0 eV": 0.65, "−0.3 to 0 eV": 0.78, "0 to 0.3 eV": 0.97, "0 to 1.5 eV": 0.99}, "shares_at_the_fermi_level_percent": {"Sc 3d": 71, "Cu 3d": 2, "Ag 4d": 1, "the rest": 27}, "states_at_the_fermi_level_per_eV_per_atom_of_its_element": {"Sc 3d": 1.3, "Cu 3d": 0.074, "Ag 4d": 0.053}}, "ground_state": {"method": "r²SCAN", "program": "our DFT code", "energy_above_hull_meV_per_atom": 52, "magnetic_order": "none"}, "notes_on_the_results": {"notes": ["Within 1.5 eV of the Fermi level the density of states, per eV and atom and averaged over about 0.1 eV, is highest (1.20) at +0.65 eV. Within 1.5 eV of the Fermi level it is lowest (0.39) at the lower end of that range."]}, "run_times": {"this_property": ["Our DFT code, r²SCAN single point with density of states (20 atoms, 176 k-points, 684-point k-mesh for the density of states): 79 s on 16 vCPUs (Intel Xeon)."]}}